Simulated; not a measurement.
{"formula": "HfAu", "space_group": "P4/nmm", "property": "relaxed structure and ground state", "method": {"name": "B3LYP", "program": "dft", "in_general": "The crystal is relaxed with density functional theory in a plane-wave PAW code, using B3LYP, a hybrid functional that was fitted to molecules, with a fifth of exact exchange, with spin. DFT starts from a learned potential's guess (PET-MAD or PET-OMat) where that lies near the starting structure, and from the starting structure too where the guess goes far. A few collinear magnetic orders are tried wherever a moment survives, and the relaxation keeps the starting symmetry unless such an order lowers it. All this is at 0 K, for perfectly ordered crystals, without zero-point energy, spin–orbit coupling, a Hubbard U or long-range dispersion forces. Here r²SCAN relaxes each crystal first and searches its magnetic orders. B3LYP then relaxes it again on a coarser k-mesh, and its energy is corrected to the usual mesh by the change that r²SCAN shows between the two. In HSE06, where we tested it, that leaves an error of about 2 meV per atom in an insulator, and up to 20 in a metal. Where both functionals give a crystal no moments and a gap of over 0.15 eV, and r²SCAN shows that the coarser mesh displaces its structure, that is corrected in the same way."}, "notes": ["B3LYP began from r²SCAN's result, and ran on a coarser k-mesh. Its energy is corrected to the usual mesh by the change that r²SCAN shows between the two, which in a metal leaves it uncertain by 5 to 20 meV per atom."], "structure": {"origin_choice": 2, "cell": {"a": 3.532, "c": 6.467}, "sites": [["Hf", "2c", 0.25, 0.25, 0.1465], ["Au", "2c", 0.25, 0.25, 0.6298]], "relaxed_in": "B3LYP", "starting_structure": "a calculated one from the Materials Project", "before_relaxation": {"space_group": "P4/nmm", "origin_choice": 2, "cell": {"a": 3.484, "c": 6.321}, "sites": [["Hf", "2c", 0.25, 0.25, 0.1484], ["Au", "2c", 0.25, 0.25, 0.6286]]}}, "values": {"volume_Å3_per_atom": 20.17, "density_g_per_cm3": 15.46, "formation_energy_eV_per_atom": -0.561, "band_gap_eV": 0.0, "magnetic_order": "none"}, "notes_on_the_results": {"notes": ["Relaxed HfAu: space group P4/nmm, 4 atoms in the primitive cell, 20.17 Å³ per atom, 15.46 g/cm³", "Neighbours: Hf has 6 Au (4 at 2.89, 1 at 3.13 and 1 at 3.34 Å) and 8 Hf (4 at 3.13 and 4 at 3.53 Å). Au has 6 Hf (4 at 2.89, 1 at 3.13 and 1 at 3.34 Å) and 4 Au at 3.01 Å.", "Formation energy: −0.561 eV per atom, from hcp Hf (space group P6_3/mmc) and fcc Au (space group Fm-3m).", "Magnetism: no moments. No lower state with moments came from a search in r²SCAN.", "r²SCAN had relaxed the crystal to 19.28 Å³ per atom.", "Band gap (B3LYP): none, so it is a metal."]}, "run_times": {"this_calculation": ["r²SCAN single point, 6 runs (4 atoms): from 4 s (392 k-points, light settings) to 13 s (2,700 k-points) on 4 vCPUs, summing to 38 s.", "r²SCAN relaxation (4 atoms, 486 k-points, 6 steps): 8 s on 4 vCPUs (Intel Xeon).", "r²SCAN relaxation (4 atoms, 2,744 k-points, 4 steps): 22 s on 16 vCPUs (Intel Xeon).", "B3LYP relaxation (4 atoms, 405 k-points, 8 steps): 6.4 min on 16 vCPUs (Intel Xeon).", "Together these used 1.9 vCPU-hours."]}}